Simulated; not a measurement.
{"formula": "WPt9Al2", "space_group": "P4/mmm", "property": "plasma frequency and Fermi velocity", "method": {"name": "r²SCAN", "program": "The DFT code and BoltzTraP2 26.3.1", "known_error": "In our tests on 28 metals, its plasma frequencies missed the measured ones by 13% in the median and were mostly too high, most of all in the magnets Fe and FeSn, at 1.7 and 2.6 times the measured."}, "notes": ["BoltzTraP2 interpolated the bands from 300 irreducible k-points. The sums over the Fermi surface are at 300 K, without spin–orbit coupling. The plasma frequency is Drude's, unscreened. All electrons are taken to have one mean free path λ, which isn't calculated. Correlations that make electrons heavier are left out."], "values": {"plasma_frequency_eV": 2.65, "rms_fermi_velocity_1e5_m_per_s": 2.84, "resistivity_times_mean_free_path_1e-16_ohm_m2": 21.8, "lowest_plasma_frequency_eV": 1.86, "highest_plasma_frequency_eV": 2.97, "resistivity_times_mean_free_path_along_best_axis_1e-16_ohm_m2": 17.1, "resistivity_times_mean_free_path_along_worst_axis_1e-16_ohm_m2": 47.0}, "structure": {"cell": {"a": 3.912, "c": 11.738}, "sites": [["W", "1a", 0, 0, 0], ["Pt", "1c", 0.5, 0.5, 0], ["Pt", "2e", 0, 0.5, 0.5], ["Pt", "2h", 0.5, 0.5, 0.3323], ["Pt", "4i", 0, 0.5, 0.1641], ["Al", "2g", 0, 0, 0.343]], "relaxed_in": "r²SCAN", "starting_structure": "a calculated one, made by putting other elements into a structure from the Materials Project or the Crystallography Open Database and relaxing it with the learned potential PET-OMat"}, "ground_state": {"method": "r²SCAN", "program": "dft", "energy_above_hull_meV_per_atom": 28, "magnetic_order": "none"}, "notes_on_the_results": {"notes": ["The plasma frequency is 2.97 eV in the ab plane and 1.86 along c, with a root mean square of 2.65. On their own k-mesh, these sums have 0.50 states per eV and atom at the Fermi level.", "The resistivity times λ is 17.1 × 10⁻¹⁶ Ω m² in the ab plane and 47.0 along c, with a harmonic mean of 21.8."]}, "run_times": {"this_property": ["r²SCAN single point with band energies (12 atoms, 256 k-points, bands at 56 k-points): 18 s on 4 vCPUs (AMD EPYC).", "r²SCAN single point with band energies, 4 runs (12 atoms, 256 k-points): from 11 s (bands at 126 k-points) to 22 s (bands at 320 k-points) on 16 vCPUs (AMD EPYC), summing to 67 s.", "BoltzTraP2, band interpolation and Boltzmann transport, 3 runs (12 atoms, 11 bands): from 4 s (56 irreducible k-points) to 5 s (300 irreducible k-points) on 4 vCPUs (AMD EPYC), summing to 13 s.", "Together these used 20 vCPU-minutes."]}}